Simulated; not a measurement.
{"formula": "Sr2AlSbTe5", "space_group": "Cmc2_1", "property": "dielectric response", "method": {"name": "r²SCAN perturbation theory for the field, and r²SCAN+rVV10 finite displacements for the vibrations, at 0 K", "program": "dft", "known_error": "In our tests against measurements, in r²SCAN, electronic permittivities of main-group and closed-shell compounds were typically 4% too high (65 crystals), and static ones from 20 to 40 were 16% off (20, mostly measured at room temperature)."}, "notes": ["In our tests on crystals that have gaps under 1.5 eV and no Pb or Bi, the electronic permittivity was up to 40% off.", "The indices and the reflectance, at normal incidence, hold well below the gap and above the vibrations, and the polarisability is by Clausius and Mossotti's relation. A single permittivity is a mean over directions, and the single index and the reflectance follow from the mean electronic permittivity. The principal indices are listed lowest first, and the birefringence is their spread.", "Tensors have x along a and y in the plane of a and b, and a Born tensor is that of the atom at its site's listed position, with a row for each direction of the field. An element's sites are numbered in the structure's order.", "The listed frequencies are harmonic, at Γ and transverse, with each degenerate set given once. Stability away from Γ wasn't calculated.", "The static permittivity is for a cell that keeps its shape, so it leaves out any part from a piezoelectric strain.", "The values leave out spin–orbit coupling.", "The remaining notes are on the crystal's structure and ground state.", "The gap in r²SCAN+rVV10 is typically 20 to 30% too narrow, by our tests."], "values": {"static_permittivity": 32.6, "electronic_permittivity": 9.8, "ionic_permittivity": 22.8, "refractive_index": 3.13, "principal_refractive_indices": [3.01, 3.026, 3.344], "birefringence": 0.334, "reflectance_below_the_gap": 0.266, "electronic_polarisability_Å3_per_formula_unit": 52.9, "static_permittivity_tensor": [[52.3, 0, 0], [0, 21.1, 0], [0, 0, 24.5]], "electronic_permittivity_tensor": [[11.2, 0, 0], [0, 9.15, 0], [0, 0, 9.06]], "born_charges_e": [{"site": "Sr1", "mean": 2.88, "tensor": [[2.52, 0, 0], [0, 2.94, 0.18], [0, 0.14, 3.17]]}, {"site": "Sr2", "mean": 2.83, "tensor": [[2.67, 0, 0], [0, 2.86, -0.49], [0, 0.29, 2.97]]}, {"site": "Al", "mean": 2.28, "tensor": [[2.54, 0, 0], [0, 2.53, 0.52], [0, 0.62, 1.77]]}, {"site": "Sb", "mean": 4.95, "tensor": [[7.24, 0, 0], [0, 4.16, -0.1], [0, -0.19, 3.45]]}, {"site": "Te1", "mean": -2.31, "tensor": [[-2.46, 0, 0], [0, -3.13, -0.07], [0, -0.2, -1.34]]}, {"site": "Te2", "mean": -2.9, "tensor": [[-4.78, 0, 0], [0, -1.17, 0.17], [0, 0.65, -2.76]]}, {"site": "Te3", "mean": -3.24, "tensor": [[-4.21, 0, 0], [0, -2.34, -0.32], [0, -0.49, -3.17]]}, {"site": "Te4", "mean": -2.34, "tensor": [[-1.73, 0, 0], [0, -3.24, -0.22], [0, -0.01, -2.06]]}, {"site": "Te5", "mean": -2.14, "tensor": [[-1.79, 0, 0], [0, -2.61, 0.04], [0, 0.34, -2.02]]}], "infrared_active_frequencies_cm-1": [21, 37, 44, 47, 47, 49, 54, 55, 58, 60, 67, 73, 73, 77, 83, 83, 87, 89, 91, 97, 100, 104, 108, 108, 114, 115, 119, 120, 126, 126, 128, 133, 136, 138, 145, 147, 156, 258, 285, 293, 347, 353], "permittivity_that_each_adds": [1.29, 0.02, 0.03, 1.57, 5.88, 1.93, 0.02, 0.01, 0.85, 5.49, 0.32, 0.12, 0.0, 0.14, 0.17, 0.01, 0.23, 0.12, 0.12, 0.02, 0.3, 0.18, 0.1, 0.02, 0.34, 0.54, 1.0, 0.02, 0.35, 0.24, 0.04, 0.43, 0.0, 0.22, 0.11, 0.06, 0.03, 0.24, 0.18, 0.0, 0.07, 0.01], "other_optical_frequencies_cm-1": [42, 54, 57, 66, 71, 101, 108, 117, 256], "highest_polar_longitudinal_frequency_cm-1": 354}, "structure": {"cell": {"a": 4.372, "b": 19.714, "c": 13.8}, "sites": [["Sr", "4a", 0, 0.1125, 0], ["Sr", "4a", 0, 0.1264, 0.3609], ["Al", "4a", 0, 0.4395, 0.2542], ["Sb", "4a", 0, 0.2086, 0.656], ["Te", "4a", 0, 0.0403, 0.646], ["Te", "4a", 0, 0.2843, 0.0069], ["Te", "4a", 0, 0.3129, 0.3184], ["Te", "4a", 0, 0.3545, 0.6786], ["Te", "4a", 0, 0.4952, 0.9157]], "relaxed_in": "r²SCAN+rVV10", "starting_structure": "a calculated one from the Alexandria database"}, "ground_state": {"method": "r²SCAN+rVV10", "program": "dft", "energy_above_hull_meV_per_atom": 20, "magnetic_order": "none"}, "notes_on_the_results": {"notes": ["Of the 22.8 that the ions add to the mean permittivity, 5.88 comes from the vibration at 47 cm⁻¹ (kinetic energy 89% Te and 11% Sr), 5.49 from that at 60 cm⁻¹ (64% Sb and 26% Te) and 1.93 from that at 49 cm⁻¹ (70% Te and 27% Sr). The lowest vibration that adds 0.1 or more is at 21 cm⁻¹ (72% Te, 13% Sr and 12% Sb), and adds 1.29. The polar vibrations' mean frequency, weighted by what each adds and taken over inverse squares, is 49 cm⁻¹.", "The lowest optical vibration's kinetic energy is 72% Te, 13% Sr and 12% Sb, and the highest one's 89% Al and 11% Te."]}, "run_times": {"this_property": ["r²SCAN+rVV10 finite-difference Γ-point phonons with their ground state (18 atoms, 24 k-points): 6.8 min on 16 vCPUs (Intel Xeon).", "r²SCAN DFPT permittivity and Born charges with their ground state (18 atoms, 24 k-points, 162-point k-mesh for the density and further k-points of its own for the field's response): 4.6 min on 16 vCPUs (Intel Xeon).", "Together these used 3.0 vCPU-hours."]}}